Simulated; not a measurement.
{"formula": "Pd2PtAu6", "space_group": "C2/m", "property": "band gap", "method": {"name": "HSE06, without phonons or spin–orbit coupling", "program": "dft", "known_error": "In our tests HSE06 closed several narrow gaps, of up to 0.3 eV, and an optical one of 0.75 eV. A zero can also be false where the real crystal has a lower symmetry."}, "structure": {"cell": {"a": 7.532, "b": 4.833, "c": 8.42, "beta": 99.22}, "sites": [["Pd", "4i", 0.3332, 0, 0.5561], ["Pt", "2a", 0, 0, 0], ["Au", "4i", 0.0009, 0, 0.3366], ["Au", "4i", 0.3331, 0, 0.8894], ["Au", "4i", 0.3331, 0, 0.227]], "relaxed_in": "r²SCAN", "starting_structure": "a calculated one from the Alexandria database"}, "values": {"band_gap_eV": 0.0, "band_gap_with_spin_orbit_eV": null}, "ground_state": {"method": "r²SCAN", "program": "dft", "energy_above_hull_meV_per_atom": 61, "band_gap_eV": 0.0, "band_gap_with_spin_orbit_eV": 0.0, "magnetic_order": "none"}, "notes_on_the_results": {"notes": ["HSE06 with spin–orbit coupling wasn't run, since so plain a metal would have no gap with it either."]}, "run_times": {"this_property": ["HSE06 single point with band energies (9 atoms, 108 k-points, bands at 14 k-points): 37 s on 16 vCPUs (Intel Xeon)."]}}